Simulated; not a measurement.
{"formula": "VSn2", "space_group": "Fddd", "property": "vacancy", "of": {"defect": "Sn vacancy", "charge": 0}, "method": {"name": "r²SCAN supercell, relaxed in a fixed cell", "program": "dft", "known_error": "In 25 pure metals the vacancy's energy was 0.3 eV from the measured one on average and up to 1.1 eV off; no alloy or metallic compound was checked, and of magnetic compounds only two oxides, whose O vacancies were 0.3 and 0.9 eV too high."}, "notes": ["An element's sites are numbered in the order in which the structure lists them.", "The values leave out spin–orbit coupling.", "The remaining notes are on the crystal's structure and ground state.", "r²SCAN puts grey tin, the reference for Sn, about 0.1 eV per atom too far below white tin, the metal (against the real difference in Mehl et al., arXiv:2010.07168). So a metal's formation energy can be about 0.1 eV too high for each Sn atom, as our fit to measured intermetallics also finds, with a wide scatter. That changes its energy above the hull only where elemental Sn is a competing phase.", "r²SCAN can give a metal moments that are too large, or that the real one lacks, and can choose the wrong order.", "r²SCAN's large moments on V made several metals' volumes over 5% too large in our tests."], "caution": "The crystal's structure or ground state is in some doubt; see the notes after the results.", "structure": {"origin_choice": 2, "cell": {"a": 5.513, "b": 9.616, "c": 18.75}, "sites": [["V", "16g", 0.125, 0.125, 0.2521], ["Sn", "16f", 0.125, 0.2904, 0.125], ["Sn", "16g", 0.125, 0.125, 0.5421]], "relaxed_in": "r²SCAN", "starting_structure": "a measured one from the Crystallography Open Database"}, "values": {"formation_energy_with_its_atom_put_in_its_element_eV": null, "element_as": null, "change_of_net_moment_muB": null}, "ground_state": {"method": "r²SCAN", "program": "dft", "energy_above_hull_meV_per_atom": 38, "magnetic_order": "antiferromagnetic"}, "notes_on_the_results": {"notes": ["Its energy isn't settled. The crystal itself has a lower form, into which the defect lets it relax. With the atom put back, the supercell of 48 atoms relaxes to 12 meV per atom under the crystal, or 0.57 eV in all. There V has moved furthest, by 0.07 Å, and to within 0.1 Å the space group is Fddd. It changes the moments of atoms over 5.0 Å away by up to 2.9 μB, so the supercell has left the crystal's magnetic state. In a supercell of 48 atoms that repeats every 10.5 Å, the calculation gave 1.48 eV for the vacancy on Sn2, against grey Sn (space group Fd-3m). The vacancy is set against the supercell relaxed without it, which lies 0.57 eV under the undistorted crystal. A lone vacancy's energy in this crystal may be very different, so nothing here counts as a value. A learned potential (PET-OMat) gave DFT its first guess.", "The remaining notes are on the crystal's structure and ground state.", "Learned potentials relaxed some other structures of this formula and put them higher, and DFT didn't calculate them, so one may still be lower.", "In its magnetic order, a distortion strains the crystal by up to 0.4% and shifts atoms by up to 0.06 Å, which is averaged out in the structure that is given."]}, "run_times": {"this_property": ["The learned potential PET-OMat, relaxations of a supercell with a vacancy (47 atoms, 4 defect positions): 30 s on 16 vCPUs (AMD EPYC).", "r²SCAN relaxation in a fixed cell, 5 runs (47 atoms, 3×3×3 k-mesh, spin-polarised): from 24 min to 62 min (both of those: 6 steps) on 16 vCPUs (AMD EPYC), summing to 2.8 h.", "r²SCAN relaxation in a fixed cell, 4 runs (3×3×3 k-mesh, spin-polarised): from 59 min (47 atoms, 5 steps) to 2.7 h (47 atoms, 9 steps) on 32 vCPUs, summing to 6.6 h.", "r²SCAN relaxation in a fixed cell, with its SCF unconverged, 4 runs (3×3×3 k-mesh, spin-polarised): from 24 min (47 atoms) to 74 min (48 atoms, 2 steps) on 16 vCPUs, summing to 3.3 h.", "r²SCAN single point, 6 runs (spin-polarised): from 85 s (24 atoms, 54 k-points) to 11 min (24 atoms, 360 k-points) on 16 vCPUs (AMD EPYC), summing to 45 min.", "r²SCAN single point, 2 runs (180 k-points, spin-polarised): 46 min (48 atoms) and 55 min (47 atoms) on 32 vCPUs (AMD EPYC).", "Together these used 377 vCPU-hours.", "Its runs, timed or not, include those on the perfect crystal, but not any shared ones behind its element's energy."]}}